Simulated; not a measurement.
{"formula": "Ag3In", "space_group": "Pm-3m", "property": "surface energy and work function", "of": {"face": "(1 1 0)", "termination": "half a plane of Ag, with AgIn at 1.48 Å beneath it as cut"}, "method": {"name": "r²SCAN on a slab", "program": "dft", "known_error": "In our r²SCAN tests, work functions were 0.2 eV too low on average and up to 0.7 (37 faces of 16 crystals), and five elements' mean surface energies within 21% of measurement; compounds' are untested."}, "notes": ["The surface stress is rough: in our test on one face of a metal, it went from 0.8 to 1.9 N/m with the mesh and the thickness.", "The cut leaves half of one plane on each side, and a face that ends in a whole plane can have very different values.", "The cut breaks 24.2 Ag–Ag (2.96 Å) and 24.2 Ag–In (2.96 Å) bonds per nm², for the two new faces together.", "The slab is bare and stoichiometric. A learned potential (PET-OMat) chose its cut and starting positions, from which r²SCAN relaxed it. A reconstruction may have been missed, and no other thickness was tried.", "The remaining notes are on the crystal's structure and ground state.", "A real form can lie above another if it is made at high pressure or temperature. DFT can also misrank two forms, as r²SCAN puts rutile above anatase, and hcp Co above bcc."], "caution": "The crystal's structure or ground state is in some doubt; see the notes after the results.", "structure": {"cell": {"a": 4.186}, "sites": [["Ag", "3c", 0, 0.5, 0.5], ["In", "1a", 0, 0, 0]], "relaxed_in": "r²SCAN", "starting_structure": "a measured one from the Crystallography Open Database", "slab": {"atoms": 40, "thickness_A": 14.8, "surface_cell": {"a": 5.92, "b": 8.37, "gamma": 90.0}}}, "values": {"surface_energy_J_per_m2": 0.87, "work_function_eV": 4.22, "tensile_surface_stress_averaged_over_directions_N_per_m": 1.3, "outer_atoms_move_out_from_slab_middle_A": {"Ag": -0.31}}, "ground_state": {"method": "r²SCAN", "program": "dft", "energy_above_hull_meV_per_atom": 13, "magnetic_order": "none"}, "notes_on_the_results": {"notes": ["Another cut of this face gives 0.92 J/m², as the mean of its two sides.", "Another cut of this face gives 0.91 J/m².", "The remaining notes are on the crystal's structure and ground state.", "The crystal lies 13 meV per atom above another structure of this formula, one built by analogy with a form of Au₃In, in space group Pmmn."]}, "run_times": {"this_property": ["The learned potential PET-OMat, screening and relaxations of candidate slabs, 3 runs (at most 112 atoms): from 26 s (1 face) to 71 s (8 faces) on 16 vCPUs (AMD EPYC), summing to 2.1 min.", "r²SCAN relaxation in a fixed cell, 6 runs (cell with vacuum): from 21 s (24 atoms, 49 k-points, 3 steps) to 5.2 min (40 atoms, 35 k-points, 3 steps) on 16 vCPUs, summing to 14 min.", "r²SCAN single point, 5 runs (cell with vacuum): from 30 s (24 atoms, 100 k-points) to 3.2 min (40 atoms, 70 k-points) on 16 vCPUs, summing to 9.0 min.", "r²SCAN single point, 6 runs: from 8 s (4 atoms, 2,704 k-points) to 48 s (16 atoms, 169 k-points, cell with vacuum) on 4 vCPUs (AMD EPYC), summing to 2.7 min.", "Together these used 6.8 vCPU-hours.", "These runs were for 6 cuts of its faces together."]}}